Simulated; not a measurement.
{"title": "In in place of Al, by its depth in AlAs(001)-c(4×4)β", "sort": "surface segregation", "process": "epitaxy on AlAs from the vapour, or its doping, pretreatment or contamination", "equation": "In (deep) + Al (shallow) → In (shallow) + Al (deep)", "surface": "AlAs(001)-c(4×4)β: blocks of three As dimers on a whole layer of As. It is clean.", "series": [{"series": "surface segregation, as the crystal changes (dopant: In; its sublattice: cation sites; face: (001)-c(4×4)β; cover: none)", "what_changes": "the crystal", "here": "AlAs"}, {"series": "surface segregation, as the face changes (dopant: In; its sublattice: cation sites; crystal: AlAs; cover: none)", "what_changes": "the face", "here": "(001)-c(4×4)β"}, {"series": "surface segregation, as the dopant changes (its sublattice: cation sites; crystal: AlAs; face: (001)-c(4×4)β; cover: none)", "what_changes": "the dopant", "here": "In"}], "method": {"slab": "The slab has 14 atomic layers, and was built at the bulk's r²SCAN+rVV10 lattice constants. Its lowest two layers are held, as is the underside's ending of H on three dangling bonds in four. The top's reconstruction and cover were chosen, and weren't tested against others. The dopant was relaxed from the lattice's sites. No other form, such as an interstitial, was searched for. For this record DFT relaxed all but the 28 held atoms of the slab's 122 (Al₄₇InAs₆₂H₁₂), in a periodic cell of 11.33 by 11.33 Å at 90° (1.28 nm²) that is 32.5 Å high.", "dft": "Plane-wave PAW DFT in our DFT code, with a cutoff of 510 eV (around which the plane waves fade out), a 2×2 mesh of k-points shifted from Γ by 0.5 and 0.5 of a step, Gaussian smearing of 0.02 eV and a dipole correction. Structures were converged on r²SCAN+rVV10's own forces, to 0.03 eV/Å unless a doubt says otherwise, by our optimiser, in which a learned potential only chooses the next point. Each energy is then a single point with a search for lower electronic states, magnetic ones included. The values in HSE06-D3(BJ), rev-vdW-DF2, RPBE and ωB97M-V are such single points on r²SCAN+rVV10's structures, and not those methods' own minima or saddles. RPBE has no dispersion term, so can put a state that dispersion binds, as it does a large adsorbed molecule, far too high.", "search": "Each slab was relaxed by DFT from the built lattice, with no search for rebuilt forms, so a lower form may exist."}, "known_errors": ["This sort of step missed our check against measurements. Against 6 measured segregation enthalpies on Si(001) and Ge(001), r²SCAN+rVV10 was off by 0.29 eV on average (53% of their mean size), and too low in 4. On the same structures the error was 0.30 eV (53%) in HSE06-D3(BJ), 0.26 eV (47%) in rev-vdW-DF2, 0.28 eV (51%) in RPBE. Of 9 differences over 0.3 eV between those cases, r²SCAN+rVV10 had the right sign in 8, and was off by 0.39 eV (72%) on average. The references are all one laboratory's, from growth that may not have reached equilibrium, and no compound was checked.", "On our structures, mostly of non-metals, VASP's single points repeated 133 of r²SCAN+rVV10's barriers to 0.008 eV on average (1% of their mean size), and 159 reaction energies to 0.012 eV (1%). A finer k-mesh moved such values by under 0.01 eV on average (under 1%), and by 0.17 eV at most.", "Segregation energies can depend more on the k-mesh than that average, where the dopant gives a carrier. A dopant can also give its carrier to the surface's own states, and its energy then needn't have levelled off by the deep reference's layer.", "Energies are electronic ones, extrapolated to no smearing, with no zero-point, thermal or entropy terms and no spin–orbit coupling. They hold for this slab and coverage, and the slab's size wasn't varied for this case."], "values": [{"quantity": "segregation energy to the third atomic layer", "definition": "The neutral slab's energy with the In atom there, less that with it in the ninth atomic layer, so it's negative where the shallower site is favoured. There is one In atom to 128 Å² of the face, so neither state is the dilute bulk's. Where a layer has several such sites, the lowest counts.", "eV": {"r²SCAN+rVV10": -0.22, "HSE06-D3(BJ)": -0.22, "rev-vdW-DF2": -0.23, "RPBE": -0.24, "ωB97M-V": -0.22}, "agreement": "The slab's 4 methods with dispersion agree on the sign, and span 0.01 eV, or 5% of r²SCAN+rVV10's value. RPBE, without dispersion, has the same sign as r²SCAN+rVV10."}, {"quantity": "segregation energy to the fifth atomic layer", "definition": "As for the value before, at this site.", "eV": {"r²SCAN+rVV10": -0.05, "HSE06-D3(BJ)": -0.04, "rev-vdW-DF2": -0.04, "RPBE": -0.05, "ωB97M-V": -0.04}, "agreement": "The slab's 4 methods with dispersion agree on the sign, and span 0.01 eV. RPBE, without dispersion, has the same sign as r²SCAN+rVV10."}, {"quantity": "segregation energy to the seventh atomic layer", "definition": "As for the value before, at this site.", "eV": {"r²SCAN+rVV10": -0.05, "HSE06-D3(BJ)": -0.05, "rev-vdW-DF2": -0.04, "RPBE": -0.04, "ωB97M-V": -0.05}, "agreement": "The slab's 4 methods with dispersion agree on the sign, and span 0.01 eV. RPBE, without dispersion, has the same sign as r²SCAN+rVV10."}], "states": {"about": "All of these are r²SCAN+rVV10's, unless a key names another method. An atom's number is its place in the cell, and a bonded neighbour is any atom within about 1.3 times the sum of the covalent radii, which at a saddle can be a mere contact. Bader's charges are left out where their basins were doubtful, and on a slab with covalent bonds between like atoms, where their signs can mislead. Löwdin's are on another scale, and are too positive by the electrons that their orbitals miss, as their mean shows. A slab's gap and edges are those of the whole thin slab at its k-points, surface states and underside included, so they aren't the material's own. Those points omit Γ, so they can overstate even the slab's gap, and serve only to compare states. The dipole is the whole cell's, and is positive where its positive end is on top.", "each": [{"state": "In in the third atomic layer", "formula": "Al₄₇InAs₆₂H₁₂", "forms_relaxed_by_dft": 3, "bonded_neighbours_Å": {"In18": "As7 2.60, As24 2.62, As25 2.65, As10 2.72"}, "loewdin_charges_e": {"In18": 0.27, "mean of all atoms": 0.03}, "gap_eV": {"r²SCAN+rVV10": 1.23, "HSE06-D3(BJ)": 1.7}, "band_edges_from_the_vacuum_eV": {"r²SCAN+rVV10": {"highest_filled": -5.35, "lowest_empty": -4.12}, "HSE06-D3(BJ)": {"highest_filled": -5.59, "lowest_empty": -3.89}}, "dipole_e_Å": -0.37, "positions_Å": "As7 4.00 1.17 24.41; As10 7.16 4.39 23.89; In18 5.48 2.56 22.79; As24 7.09 1.31 21.15; As25 4.12 4.24 21.25"}, {"state": "In in the fifth atomic layer", "formula": "Al₄₇InAs₆₂H₁₂", "forms_relaxed_by_dft": 3, "bonded_neighbours_Å": {"In33": "As23 2.59, As41 2.61, As39 2.61, As25 2.63"}, "loewdin_charges_e": {"In33": 0.28, "mean of all atoms": 0.03}, "gap_eV": {"r²SCAN+rVV10": 1.26, "HSE06-D3(BJ)": 1.73}, "band_edges_from_the_vacuum_eV": {"r²SCAN+rVV10": {"highest_filled": -5.36, "lowest_empty": -4.1}, "HSE06-D3(BJ)": {"highest_filled": -5.6, "lowest_empty": -3.87}}, "dipole_e_Å": -0.37, "positions_Å": "As23 1.29 1.29 21.33; As25 4.26 4.26 21.44; In33 2.79 2.78 19.84; As39 4.28 1.33 18.26; As41 1.33 4.28 18.27"}, {"state": "In in the seventh atomic layer", "formula": "Al₄₇InAs₆₂H₁₂", "forms_relaxed_by_dft": 3, "bonded_neighbours_Å": {"In52": "As60 2.60, As42 2.61, As58 2.61, As44 2.61"}, "loewdin_charges_e": {"In52": 0.28, "mean of all atoms": 0.03}, "gap_eV": {"r²SCAN+rVV10": 1.25, "HSE06-D3(BJ)": 1.72}, "band_edges_from_the_vacuum_eV": {"r²SCAN+rVV10": {"highest_filled": -5.36, "lowest_empty": -4.11}, "HSE06-D3(BJ)": {"highest_filled": -5.6, "lowest_empty": -3.88}}, "dipole_e_Å": -0.37, "positions_Å": "As42 6.93 4.08 18.44; As44 9.99 7.15 18.43; In52 8.44 5.63 16.99; As58 9.94 4.14 15.46; As60 6.96 7.11 15.45"}, {"state": "In in the ninth atomic layer", "formula": "Al₄₇InAs₆₂H₁₂", "forms_relaxed_by_dft": 3, "bonded_neighbours_Å": {"In66": "As74 2.60, As56 2.60, As72 2.60, As58 2.60"}, "loewdin_charges_e": {"In66": 0.28, "mean of all atoms": 0.03}, "gap_eV": {"r²SCAN+rVV10": 1.25, "HSE06-D3(BJ)": 1.71}, "band_edges_from_the_vacuum_eV": {"r²SCAN+rVV10": {"highest_filled": -5.36, "lowest_empty": -4.12}, "HSE06-D3(BJ)": {"highest_filled": -5.6, "lowest_empty": -3.89}}, "dipole_e_Å": -0.37, "positions_Å": "As56 6.96 1.29 15.59; As58 9.95 4.30 15.64; In66 8.48 2.79 14.11; As72 9.96 1.31 12.58; As74 6.95 4.28 12.62"}]}, "run_times": ["r²SCAN+rVV10 relaxation in our DFT code, with the learned potential PET-MAD choosing the steps, 12 runs (122 atoms): 99 to 294 s each on 16 vCPUs (AMD EPYC, Intel Xeon).", "r²SCAN+rVV10 single point in our DFT code, with a search for lower electronic states, 12 runs (122 atoms): 163 to 655 s each on 16 vCPUs (AMD EPYC, AMD EPYC 9755, Intel Xeon).", "rev-vdW-DF2 single point in our DFT code, with a search for lower electronic states, 4 runs (122 atoms): 181 to 346 s each on 16 vCPUs (AMD EPYC, AMD EPYC 9755, Intel Xeon).", "RPBE single point in our DFT code, with a search for lower electronic states, 4 runs (122 atoms): 120 to 315 s each on 16 vCPUs (AMD EPYC, AMD EPYC 9755).", "HSE06-D3(BJ) single point in our DFT code, with a search for lower electronic states, 4 runs (122 atoms): 29 to 31 s each on one H100.", "ωB97M-V single point in our DFT code, with a search for lower electronic states, 4 runs (122 atoms): 79 to 84 s each on one H100."]}